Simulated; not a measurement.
{"formula": "HfCuZn2", "space_group": "Cmcm", "property": "optical response and colour of a metal", "method": {"name": "r²SCAN", "program": "dft", "known_error": "In our tests on 21 metals, its reflectance near 633 nm missed the measured one by 4 percentage points in the median, but by 19 to 28 in copper, TiN and AuAl₂, and in an earlier test by 38 in VN."}, "notes": ["The spectrum is that of independent particles, without local fields or spin–orbit coupling. The free electrons' damping isn't calculated, but taken as 0.1 eV. The transitions between bands are smeared by 0.1 eV, and their lifetimes, which would smooth peaks and dips, are left out.", "A reflectance is a flat surface's at normal incidence, and the colour is that of its mirror reflection in daylight. They and ε are means over polarisations. The film is free-standing and has that mean ε, and the sunlight is AM1.5G. The sphere is far smaller than the wavelength, and a value for a range is a mean over photon energy.", "r²SCAN puts the filled d bands of Cu too high, so any transitions from them begin too low, in a true metal by some tenths of an eV.", "The lowest plasmon is taken as the first energy at which ε₁ rises through zero with an ε₂ under 2, or under 5 if that zero is sharp. The strongest peak of energy loss can lie far higher. Over 8 eV ε₁ often grazes zero, so the plasmon can be many eV wide, and another zero could have counted. Its energy hasn't been tested against measurement."], "structure": {"cell": {"a": 4.085, "b": 9.366, "c": 6.306}, "sites": [["Hf", "4c", 0, 0.0806, 0.25], ["Cu", "4c", 0, 0.793, 0.25], ["Zn", "8f", 0, 0.3707, 0.0528]], "relaxed_in": "r²SCAN", "starting_structure": "a calculated one from the Alexandria database"}, "values": {"unscreened_plasma_energy_of_free_electrons_eV": 4.3, "least_unscreened_plasma_energy_over_polarisations_eV": 3.64, "polarisation_of_plasmon_and_onset": "along a", "lowest_plasmon_eV": 14.37, "interband_onset_eV": null, "reflectance_percent": {"450 nm": 55, "550 nm": 55, "633 nm": 55, "650 nm": 56}, "permittivity_at_633_nm": {"ε1": -0.98, "ε2": 20}, "interband_ε2": {"0.5 eV": 47, "0.75 eV": 35, "1 eV": 33, "1.25 eV": 33, "1.5 eV": 29, "2 eV": 20, "3 eV": 12, "5 eV": 8.4}, "plasmonic_quality_−ε1/ε2_at_633_nm": 0.05, "colour_CIELAB": {"L*": 79, "a*": 0, "b*": 0, "C*": 0}, "sunlight_absorbed_by_an_opaque_piece_percent": 41, "daylight_through_a_10_nm_film_percent": 22, "width_of_hyperbolic_range_eV": 0.0, "absorption_of_a_small_sphere_in_water_um2_per_um3": {"400 to 700 nm": 16, "700 to 1350 nm": 4.8}, "mean_interband_ε2_from_800_to_2500_nm": 34}, "ground_state": {"method": "r²SCAN", "program": "dft", "energy_above_hull_meV_per_atom": 23, "magnetic_order": "none"}, "notes_on_the_results": {"notes": ["The free electrons' plasma energy is 4.30 eV (4.7 along a, 4.5 along b and 3.6 along c). The plasmon is given for light polarised along a, where the crystal conducts best. That polarisation's ε₁ first rises through zero at 1.08 eV, but with an ε₂ of 31 that is too damped to count as a plasmon. The lowest zero that is sharp, or has little loss, is the plasmon at 14.37 eV.", "Up to 8 eV, the mean ε₂ of the transitions between bands has a local peak of 11 at 5.5 eV. For light polarised along a, the ε₂ of the transitions between bands is already over 1 at 0.3 eV, the lowest energy that is looked at, so no onset is given. A clear window, in which it stays under 1 just above the plasmon, is looked for only where the plasmon lies under 5 eV.", "At 633 nm, by axis, ε is −5.5 + 14i along a, −1.6 + 27i along b and 4.2 + 19i along c. Depending on the polarisation, it reflects 57% along a, 60% along b and 50% along c, a contrast of 10 points.", "Between 0.5 and 5 eV, a small sphere of it in water absorbs with its most prominent peak at 4.24 eV, where its cross-section for each volume is 54 μm² per μm³ and ε is −0.79 + 5.1i for the polarisation that absorbs most. The sphere's plasmon needs ε₁ near −3.5 and a small ε₂.", "From 2.95 eV to 4.55 eV, ε₁ is negative for one polarisation and positive for another, and that is the widest of several such stretches. But to count as hyperbolic it has to be larger in size than ε₂ in both, and no such range is 0.05 eV wide. Within that stretch it comes nearest at 3.32 eV, where ε is 4.7 + 8.1i along a, −6.7 + 6.9i along b and −5.1 + 13i along c."]}, "run_times": {"this_property": ["r²SCAN single point with independent-particle optics (8 atoms, 540 k-points, 270-point k-mesh for the optics, 118 bands, k·p interpolation between the k-points): 88 s on 4 vCPUs (AMD EPYC)."]}}